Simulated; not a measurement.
{"formula": "Mg2PtAu", "space_group": "P4/mmm", "property": "relaxed structure and formation energy", "method": {"name": "r²SCAN", "program": "our DFT code", "known_error": "On alloys and other crystals with few anions or none in our tests, it missed measured formation enthalpies by 0.05 eV per atom and volumes by 1.5% on average. Its competing phases and elements may have used any of our builds. Put on one zero, their energies agreed within 0.13 meV per atom in nine of ten, but about one magnetic run in fifty ended in another state."}, "notes": ["The values with spin–orbit coupling rest on a further run, with no atom moved. All the others leave it out. In our tests on six compounds, our DFT code and VASP differed by 0.01 eV per atom on average in the coupling's effect on the formation energy.", "The hull is built from a list of measured and predicted phases of these elements, in the same method. Most of those were relaxed by a learned potential and then loosely by DFT, which in a few left the potential's cell as it was.", "In our tests the cohesive energies of 22 transition metals missed by 0.4 eV per atom on average, and a compound carries its elements' errors in proportion.", "The states at the Fermi level are averaged over about 0.1 eV.", "The formation energy is relative to hcp Mg, fcc Pt and fcc Au."], "caution": "Some of these results are doubtful; see the notes after them.", "structure": {"cell": {"a": 3.095, "c": 6.876}, "sites": [["Mg", "2g", 0, 0, 0.2371], ["Pt", "1c", 0.5, 0.5, 0], ["Au", "1d", 0.5, 0.5, 0.5]], "relaxed_in": "r²SCAN", "before_relaxation": {"source": "a calculated one from the Alexandria database", "space_group": "Pmmm", "cell": {"a": 3.061, "b": 3.209, "c": 6.899}, "sites": [["Mg", "2q", 0, 0, 0.2365], ["Pt", "1f", 0.5, 0.5, 0], ["Au", "1h", 0.5, 0.5, 0.5]]}}, "values": {"formation_energy_eV_per_atom": -0.749, "energy_above_hull_meV_per_atom": 12, "cohesive_energy_eV_per_atom": 3.88, "band_gap_eV": 0.0, "states_at_fermi_level_per_eV_per_atom": 0.31, "unenhanced_sommerfeld_coefficient_mJ_per_K2_per_mol_of_atoms": 0.73, "density_g_per_cm3": 11.11, "volume_Å3_per_atom": 16.47, "magnetic_order": "none", "formation_energy_with_spin_orbit_eV_per_atom": -0.732, "band_gap_with_spin_orbit_eV": 0.0, "states_at_fermi_level_with_spin_orbit_per_eV_per_atom": 0.31, "dimensions_of_bonding": 3, "is_polar": false, "nearest_neighbours_Å": {"Mg–Pt": 2.73, "Mg–Au": 2.84}, "neighbours": {"Mg": "4 Pt at 2.73 Å, 4 Au at 2.84 Å and 4 Mg at 3.10 Å", "Pt": "8 Mg at 2.73 Å and 4 Pt at 3.10 Å", "Au": "8 Mg at 2.84 Å and 4 Au at 3.10 Å"}, "shortest_distances_of_other_pairs_Å": {"Pt–Au": 3.44}, "lowest_mixture_of_other_formulas": [{"formula": "MgAu", "space_group": "Pm-3m", "share_of_atoms": 0.5, "formation_energy_eV_per_atom": -0.61, "structure_is_from": "the Materials Project"}, {"formula": "MgPt", "space_group": "P4/mmm", "share_of_atoms": 0.5, "formation_energy_eV_per_atom": -0.912, "structure_is_by_analogy": true}], "energy_above_that_mixture_meV_per_atom": 12}, "notes_on_the_results": {"notes": ["DFT reaches this structure both by itself and after a learned potential has taken the relaxation's first steps. No distortion of lower symmetry was looked for, except any that an order of spins or orbitals brings, so the crystal may be unstable against one.", "The crystal's relaxation began in space group Pmmm with 4 atoms in the primitive cell, and ended within 0.03 Å of the higher symmetry of space group P4/mmm.", "Learned potentials relaxed some other structures of this formula and put them higher, and DFT didn't calculate them, so one may still be lower.", "No lower state came from starting with parallel spins."]}, "run_times": {"relaxation_and_ground_state": ["The learned potential PET-MAD, first guess at the structure, which DFT may not use (4 atoms): 16 s on 4 vCPUs (AMD EPYC).", "Our DFT code, r²SCAN single point, 8 runs (4 atoms): from 6 s (144 k-points, spin-polarised) to 10 s (486 k-points, spin-polarised, light settings) on 4 vCPUs (AMD EPYC), summing to 60 s.", "Our DFT code, r²SCAN relaxation, 3 runs (4 atoms): from 9 s (210 k-points, 5 steps) to 19 s (576 k-points, 8 steps) on 4 vCPUs (AMD EPYC), summing to 44 s.", "Our DFT code, r²SCAN relaxation, 2 runs (4 atoms, 3,136 k-points): 32 s (12 steps) and 42 s (19 steps) on 16 vCPUs (AMD EPYC).", "Our DFT code, r²SCAN single point with band energies (4 atoms, 648 k-points, bands at 532 k-points): 12 s on 4 vCPUs (AMD EPYC).", "Our DFT code, r²SCAN single point with density of states (4 atoms, 2,250 k-points): 22 s on 4 vCPUs (AMD EPYC).", "Our DFT code, r²SCAN+SOC single point with density of states (4 atoms, 2,250 k-points): 23 s on 16 vCPUs (AMD EPYC).", "Together these used 36 vCPU-minutes."]}}